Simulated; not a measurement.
{"formula": "C12H12Cl4N2O2U", "space_group": "P-1", "property": "relaxed structure and formation energy", "method": {"name": "r²SCAN+rVV10", "program": "dft", "known_error": "On molecular and organic crystals with hydrogen in our tests, none with a Hubbard U, it put 14 formation energies 0.1 eV per atom below their measured enthalpies, and made volumes 5% too small, on average. Its competing phases and elements may have used any of our builds. Put on one zero, their energies agreed within 0.13 meV per atom in nine of ten, but about one magnetic run in fifty ended in another state."}, "notes": ["The values with spin–orbit coupling rest on a further run, with no atom moved. All the others leave it out. With Pa to Cm we haven't tested the coupling's effect on the formation energy against measurement, and it can differ much between functionals and between programs.", "The hull is built from a list of measured and predicted phases of these elements, in the same method. Most of those were relaxed by a learned potential and then loosely by DFT, which in a few left the potential's cell as it was.", "In our tests the cohesive energies of Th to Cm missed by up to 1 eV per atom.", "The formation energy leaves out zero-point energy, which matters with so much hydrogen, and in our tests those of compounds rich in N–H bonds lay 0.06 to 0.19 eV per atom below their measured enthalpies.", "The cohesive energy is relative to free atoms, and not to free molecules.", "An organic compound can lie far above the hull and still keep, since its bonds change only over high barriers.", "The groups are judged by their atoms' distances, and leave out bonds to metals.", "A label such as H1 counts that element's sites, in the structure's order.", "Our list of phases has no other structure of this formula, so none was compared.", "Uranium has no stable isotope, so this crystal is radioactive.", "In a crystal of molecules, the gap in r²SCAN+rVV10 was typically 35 to 45% narrower than by G₀W₀ in our tests.", "With spin–orbit coupling a gap in r²SCAN+rVV10 is usually too narrow, so it needn't be nearer the real one than the gap without."], "values": {"formation_energy_eV_per_atom": -0.539, "energy_above_hull_meV_per_atom": 175, "cohesive_energy_eV_per_atom": 5.0, "band_gap_eV": 2.43, "gap_is_direct": false, "least_direct_gap_eV": 2.45, "density_g_per_cm3": 2.44, "volume_Å3_per_atom": 12.31, "magnetic_order": "none", "formation_energy_with_spin_orbit_eV_per_atom": -0.542, "band_gap_with_spin_orbit_eV": 2.24, "least_direct_gap_with_spin_orbit_eV": 2.24, "covalent_groups_of_non_metals_per_formula_unit": {"C12H12N2": 1}, "dimensions_of_bonding": 0, "is_polar": false, "nearest_neighbours_Å": {"N–H": 1.02, "H–C": 1.08, "C–C": 1.35, "U–O": 1.78, "H–Cl": 2.47}, "neighbours": {"N": "1 H at 1.02 Å and 2 C at 1.34 Å (C–N–C 123°)", "H1, H2, H3, H5 and H6": "1 C at 1.08 Å", "H4": "1 N at 1.02 Å, facing 1 Cl at 2.47 Å (N–H···Cl 135°)", "U": "2 O at 1.78 Å (180° apart) and 4 Cl (2 at 2.67 and 2 at 2.69 Å) [UO₂Cl₄ octahedron, uneven bonds]", "C1, C2 and C6": "1 H at 1.08 Å and 2 C at 1.35 to 1.45 Å (C–C–C 120 to 124°)", "C3": "3 C (2 at 1.40 and 1 at 1.45 Å)", "C4 and C5": "1 H at 1.08 Å, 1 N at 1.34 Å and 1 C at 1.37 to 1.38 Å (N–C–C 119 to 120°)", "O": "1 U at 1.78 Å", "Cl1 and Cl2": "1 H at 2.47 to 2.55 Å (bonded to another atom) and 1 U at 2.67 to 2.69 Å"}, "lowest_mixture_of_other_formulas": [{"formula": "NH4Cl", "space_group": "P-43m", "share_of_atoms": 0.364, "formation_energy_eV_per_atom": -0.706, "structure_is_from": "the Materials Project"}, {"formula": "C", "share_of_atoms": 0.348}, {"formula": "UOCl2", "space_group": "Pbam", "share_of_atoms": 0.104, "formation_energy_eV_per_atom": -2.8, "structure_is_from": "the Materials Project"}, {"formula": "(H3O)Cl·2H2O", "space_group": "Cc", "share_of_atoms": 0.095, "formation_energy_eV_per_atom": -1.036, "structure_is_from": "the Materials Project"}, {"formula": "CH4", "space_group": "I-43m", "share_of_atoms": 0.076, "formation_energy_eV_per_atom": -0.258, "structure_is_from": "the Materials Project"}, {"formula": "UO2", "space_group": "Cmce", "share_of_atoms": 0.013, "formation_energy_eV_per_atom": -3.712, "structure_is_from": "our own calculations"}], "energy_above_that_mixture_meV_per_atom": 175}, "measured": ["Measured at 298 K: a = 7.000 Å, b = 8.176 Å, c = 8.444 Å, α = 81.59°, β = 73.86° and γ = 66.80° (Deifel and Cahill, CrystEngComm, 2009; COD 7201431). The relaxed volume is 4.7% smaller. In the measured cell, the relaxed fractional coordinates put every atom but H within 0.11 Å of its measured place, and every H within 0.23 Å. A measured place of H is often rough, above all where it was found with X-rays, which hardly see H and put it too near the atom that it is bonded to.", "Measured: volume 12.92 Å³/atom (298 K, diffraction)."], "structure": {"cell": {"a": 6.861, "b": 8.162, "c": 8.258, "alpha": 81.15, "beta": 74.78, "gamma": 65.74}, "sites": [["N", "2i", 0.4387, 0.3136, 0.7616], ["H", "2i", 0.1069, 0.7722, 0.5378], ["H", "2i", 0.1494, 0.3218, 0.4154], ["H", "2i", 0.2674, 0.5296, 0.914], ["H", "2i", 0.3322, 0.2534, 0.8202], ["H", "2i", 0.3869, 0.8978, 0.3947], ["H", "2i", 0.4672, 0.324, 0.2147], ["U", "1a", 0, 0, 0], ["C", "2i", 0.0998, 0.4579, 0.4512], ["C", "2i", 0.2393, 0.7013, 0.4371], ["C", "2i", 0.2595, 0.5386, 0.3837], ["C", "2i", 0.3922, 0.773, 0.3612], ["C", "2i", 0.4093, 0.471, 0.8146], ["C", "2i", 0.4425, 0.4512, 0.2578], ["O", "2i", 0.2217, 0.7979, 0.0366], ["Cl", "2i", 0.1632, 0.1962, 0.1147], ["Cl", "2i", 0.2351, 0.0384, 0.6939]], "relaxed_in": "r²SCAN+rVV10", "before_relaxation": {"source": "a measured one from the Crystallography Open Database", "space_group": "P-1", "cell": {"a": 7, "b": 8.176, "c": 8.444, "alpha": 81.59, "beta": 73.86, "gamma": 66.8}, "sites": [["N", "2i", 0.4467, 0.3093, 0.7591], ["H", "2i", 0.1234, 0.7598, 0.5228], ["H", "2i", 0.1322, 0.3432, 0.4246], ["H", "2i", 0.3016, 0.5194, 0.8973], ["H", "2i", 0.3539, 0.2616, 0.8048], ["H", "2i", 0.3751, 0.8834, 0.3958], ["H", "2i", 0.4545, 0.3468, 0.2238], ["U", "1a", 0, 0, 0], ["C", "2i", 0.0962, 0.4598, 0.4514], ["C", "2i", 0.2374, 0.7025, 0.4369], ["C", "2i", 0.2559, 0.5421, 0.3836], ["C", "2i", 0.388, 0.7754, 0.3622], ["C", "2i", 0.419, 0.4648, 0.8125], ["C", "2i", 0.4349, 0.4564, 0.2585], ["O", "2i", 0.2158, 0.8066, 0.0359], ["Cl", "2i", 0.1507, 0.2051, 0.1092], ["Cl", "2i", 0.2348, 0.0366, 0.6982]]}}, "notes_on_the_results": {"notes": ["DFT reaches this structure both by itself and after a learned potential has taken the relaxation's first steps. No distortion of lower symmetry was looked for, except any that an order of spins or orbitals brings, so the crystal may be unstable against one.", "The strongest bonds, judged by their lengths, form separate C₁₂H₁₂N₂ and UO₂Cl₄ groups, and the shortest contact between those is H–O at 2.42 Å. Between atoms other than H it is N–O at 2.98 Å.", "The formation energy is relative to N₂ molecules, H₂ molecules, α-U, graphite, O₂ molecules and Cl₂ molecules.", "No moments survive from a start with parallel spins.", "The band gap is indirect, from the zone-boundary point k = (0, 0.5, 0.5) to the zone-boundary point k = (0, 0, 0.5). The least direct gap lies at the zone-boundary point k = (0, 0.5, 0). Here k is in the reciprocal axes of the conventional cell."]}, "run_times": {"relaxation_and_ground_state": ["The learned potential PET-OMat, first guess at the structure, which DFT may not use (33 atoms): 23 s on 4 vCPUs (AMD EPYC).", "r²SCAN+rVV10 single point, 3 runs (33 atoms): from 7 s (18 k-points) to 12 s (24 k-points, spin-polarised) on 16 vCPUs (AMD EPYC), summing to 30 s.", "r²SCAN+rVV10 relaxation, 5 runs (33 atoms): from 31 s (24 k-points, 2 steps) to 5.2 min (3×3×3 k-mesh, 24 steps) on 16 vCPUs (AMD EPYC), summing to 9.5 min.", "r²SCAN+rVV10 single point with band energies, 2 runs (33 atoms, 24 k-points): 19 s (bands at 126 k-points) and 22 s (bands at 74 k-points) on 16 vCPUs (Intel Xeon).", "r²SCAN+rVV10+SOC single point with band energies, 2 runs (33 atoms, 18 k-points): 19 s (bands at 15 k-points) and 19 s (with a search for the band edges over many further k-points) on 16 vCPUs.", "Together these used 3.0 vCPU-hours."]}}